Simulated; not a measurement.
{"formula": "Fe(SO4)2", "space_group": "C2/m", "property": "refractive index and optical absorption", "method": {"name": "r²SCAN+U+rVV10 by independent particles, moved to HSE06's gap, without excitons, local fields, phonons or spin–orbit coupling", "program": "dft", "known_error": "We have no test on magnets, and in our tests on 54 other crystals with direct gaps over 1.2 eV, it missed the refractive index measured below the gap by 3% on average."}, "notes": ["The onsets share the error of HSE06's gap. In our tests on 44 magnetic insulators of 3d metals, HSE06 missed the measured gap, mostly an edge of absorption, by 0.7 eV on average, and was usually too wide.", "The remaining notes are on the crystal's structure and ground state.", "In our tests on oxides, the gap in r²SCAN with a U missed measured ones by 0.5 eV on average, and was about as often too wide as too narrow.", "r²SCAN+U+rVV10 can choose the wrong magnetic order, or give one to a crystal that really has none."], "caution": "Some of these results are doubtful; see the notes after them.", "values": {"refractive_index_at_long_wavelengths": 2.05, "electronic_permittivity": 4.2, "refractive_index_at_589_nm": 2.6, "refractive_index_at_589_nm_by_polarisation": {"along b": 1.8, "at 37° from c": 2.15, "at 30° from a": 3.54}, "birefringence_at_long_wavelengths": 0.753, "birefringence_at_589_nm": 1.74, "abbe_number": null, "onset_of_direct_absorption_at_1_per_μm_eV": 1.89, "onset_above_band_gap_eV": 0.19, "onset_of_direct_absorption_at_10_per_μm_eV": 2.2, "direct_absorption_at_589_nm_per_μm": 4.8, "efficiency_of_an_ideal_solar_cell_0.5_μm_thick_by_direct_absorption_percent": 23.0}, "structure": {"cell": {"a": 9.191, "b": 6.62, "c": 4.612, "beta": 96.75}, "sites": [["Fe", "2a", 0, 0, 0], ["S", "4i", 0.2014, 0, 0.6581], ["O", "4i", 0.1661, 0, 0.3399], ["O", "4i", 0.3541, 0, 0.7504], ["O", "8j", 0.118, 0.1727, 0.7894]], "relaxed_in": "r²SCAN+U+rVV10 (U = 2.5 eV on Fe)", "starting_structure": "a calculated one from the Alexandria database"}, "ground_state": {"method": "r²SCAN+U+rVV10", "program": "dft", "energy_above_hull_meV_per_atom": 153, "magnetic_order": "antiferromagnetic"}, "notes_on_the_results": {"notes": ["Every transition is moved up by 0.99 eV, which makes the least direct gap 1.71 eV, as in HSE06. That is also its band gap.", "The transition across r²SCAN+U+rVV10's least direct gap is forbidden or nearly so: its Kane energy 2|p|²/m is under 0.01 eV. No transition at that point up to 3.0 eV higher has a mean Kane energy of 1 eV.", "Some polarisation reaches 1 per μm at 1.85 eV, and at 2.01 eV all of them do, a spread of 0.16 eV. The first polarisation lies at 47° from c and the last at 27° from c, 20° apart.", "Up to 9 eV, the mean ε₂, smoothed by 0.1 eV, has 6 peaks, of which the lowest in energy and the most prominent are 6.3 at 2.7 eV, 4.1 at 3.6 eV, 3.7 at 5.4 eV and 1.4 at 8.2 eV.", "Light of 589 nm lies above the direct gap, so the index there is the real part of a complex one, which we haven't tested and which can change fast with the wavelength. The mean index rises by 0.5851 from 656 to 486 nm, for an Abbe number of 2.7, which doesn't count, since the crystal absorbs at or near those wavelengths.", "Sunlight (AM1.5G) offers 22.3 mA/cm² above the band gap of 1.71 eV, of which a film 500 nm thick on a mirror, with no reflection at its front, absorbs 17.8. With only the radiative loss of a perfect absorber with that gap, a film's efficiency would be 23.0%. That is as uncertain as the absorption near the edge.", "The shift exceeds the gap that it corrects, so the strength of the absorption near the edge is uncertain. Where that absorption is strong, the index is uncertain too, even at long wavelengths. In a magnet one shift for all transitions is crude, and those within an ion's own shell, which colour many such crystals, are missing. Local fields would lower the index and the absorption most for light polarised perpendicular to its chains.", "The remaining notes are on the crystal's structure and ground state.", "The crystal's relaxation moved far from the starting structure."]}, "run_times": {"this_property": ["HSE06 single point with band energies (22 atoms, 36 k-points, bands at 4 k-points, spin-polarised): 45 s on 16 vCPUs (Intel Xeon).", "r²SCAN+U+rVV10 single point with independent-particle optics (22 atoms, 144 k-points, 72-point k-mesh for the optics, 148 bands, k·p interpolation between the k-points, spin-polarised): 2.4 min on 16 vCPUs (Intel Xeon).", "r²SCAN+U+rVV10 single point with independent-particle optics (22 atoms, 144 k-points, 1 k-point for the optics, 38 empty bands, spin-polarised): 61 s on 16 vCPUs (Intel Xeon).", "Together these used 66 vCPU-minutes."]}}